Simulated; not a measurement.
{"formula": "Ba2CdSe3", "space_group": "Pnma", "property": "band gap", "method": {"name": "HSE06, without phonons or spin–orbit coupling, but for the values that name the coupling", "program": "dft", "known_error": "In our tests on 150 semiconductors to which it gave 1 to 4 eV, HSE06 missed the measured gap by 0.3 eV on average, and was up to about 1 eV too narrow in ionic ones."}, "notes": ["The change that spin–orbit coupling makes to the gap is from HSE06 made self-consistent with it.", "In our tests on 16 gaps under 4 eV, HSE06 with the coupling was 0.2 eV narrower than measured on average, and it can be 1 eV narrower in an ionic crystal."], "values": {"band_gap_eV": 2.59, "gap_type": "direct", "valence_top_at": "Γ", "conduction_bottom_at": "Γ", "least_direct_gap_eV": 2.59, "band_gap_with_spin_orbit_eV": 2.47, "least_direct_gap_with_spin_orbit_eV": 2.47}, "structure": {"cell": {"a": 9.241, "b": 4.5, "c": 17.914}, "sites": [["Ba", "4c", 0.0763, 0.25, 0.2143], ["Ba", "4c", 0.2405, 0.25, 0.9595], ["Cd", "4c", 0.1251, 0.25, 0.6332], ["Se", "4c", 0.0137, 0.25, 0.4039], ["Se", "4c", 0.1889, 0.25, 0.7772], ["Se", "4c", 0.3835, 0.25, 0.5718]], "relaxed_in": "r²SCAN+rVV10", "starting_structure": "a measured one from the Crystallography Open Database"}, "ground_state": {"method": "r²SCAN+rVV10", "program": "dft", "energy_above_hull_meV_per_atom": 0, "band_gap_eV": 2.16, "magnetic_order": "none"}, "run_times": {"this_property": ["HSE06 single point with band energies (24 atoms, 18 k-points, bands at 6 k-points): 39 s on 32 vCPUs (AMD EPYC).", "HSE06 single point with band energies (24 atoms, 6 k-points, bands at 6 k-points): 54 s on 16 vCPUs (AMD EPYC).", "r²SCAN+SOC single point with band energies (24 atoms, 12 k-points, with a search for the band edges over many further k-points): 38 s on 16 vCPUs (AMD EPYC).", "HSE06+SOC single point (24 atoms, 6 k-points): 97 s on 32 vCPUs (AMD EPYC).", "r²SCAN single point, 2 runs (24 atoms): 22 s (12 k-points) and 45 s (56 k-points) on 4 vCPUs (Intel Xeon 6975P-C).", "r²SCAN single point with band energies (24 atoms, 12 k-points, bands at 32 k-points): 24 s on 16 vCPUs (AMD EPYC).", "r²SCAN single point with band energies (24 atoms, 12 k-points, bands at 4 k-points): 17 s on 4 vCPUs (AMD EPYC 9R45).", "Together these used 1.8 vCPU-hours."]}}